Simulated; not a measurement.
{"formula": "BaPdCu2", "space_group": "R3m", "property": "optical response and colour of a metal", "method": {"name": "r²SCAN", "program": "dft", "known_error": "In our tests on 21 metals, its reflectance near 633 nm missed the measured one by 4 percentage points in the median, but by 19 to 28 in copper, TiN and AuAl₂, and in an earlier test by 38 in VN."}, "notes": ["The spectrum is that of independent particles, without local fields or spin–orbit coupling. The free electrons' damping isn't calculated, but taken as 0.1 eV. The transitions between bands are smeared by 0.1 eV, and their lifetimes, which would smooth peaks and dips, are left out.", "A reflectance is a flat surface's at normal incidence, and the colour is that of its mirror reflection in daylight. They and ε are means over polarisations. The film is free-standing and has that mean ε, and the sunlight is AM1.5G. The sphere is far smaller than the wavelength, and a value for a range is a mean over photon energy. The dip is the lowest clear local minimum from 390 to 750 nm, and its place is only rough.", "r²SCAN puts the filled d bands of Cu too high, so any transitions from them begin too low, in a true metal by some tenths of an eV.", "The lowest plasmon is taken as the first energy at which ε₁ rises through zero with an ε₂ under 2, or under 5 if that zero is sharp. The strongest peak of energy loss can lie far higher."], "values": {"unscreened_plasma_energy_of_free_electrons_eV": 4.93, "least_unscreened_plasma_energy_over_polarisations_eV": 3.08, "polarisation_of_plasmon_and_onset": "across c", "lowest_plasmon_eV": 6.56, "interband_onset_eV": null, "reflectance_percent": {"450 nm": 48, "550 nm": 45, "633 nm": 50, "650 nm": 52}, "permittivity_at_633_nm": {"ε1": -2.4, "ε2": 9.2}, "dip_in_reflectance": {"wavelength_nm": 560, "reflectance_percent": 45}, "interband_ε2": {"0.5 eV": 38, "0.75 eV": 25, "1 eV": 12, "1.25 eV": 11, "1.5 eV": 11, "2 eV": 8.7, "3 eV": 6.8, "5 eV": 4.5}, "plasmonic_quality_−ε1/ε2_at_633_nm": 0.26, "colour_CIELAB": {"L*": 74, "a*": 3, "b*": -2, "C*": 3}, "sunlight_absorbed_by_an_opaque_piece_percent": 44, "daylight_through_a_10_nm_film_percent": 41, "width_of_hyperbolic_range_eV": 0.0, "absorption_of_a_small_sphere_in_water_um2_per_um3": {"400 to 700 nm": 23, "700 to 1350 nm": 7.6}, "mean_interband_ε2_from_800_to_2500_nm": 18}, "structure": {"cell": {"a": 4.34, "c": 16.319}, "sites": [["Ba", "3a", 0, 0, 0], ["Pd", "3a", 0, 0, 0.1902], ["Cu", "3a", 0, 0, 0.4983], ["Cu", "3a", 0, 0, 0.8142]], "relaxed_in": "r²SCAN", "starting_structure": "a calculated one from the Alexandria database"}, "ground_state": {"method": "r²SCAN", "program": "dft", "energy_above_hull_meV_per_atom": 59, "magnetic_order": "none"}, "notes_on_the_results": {"notes": ["The free electrons' plasma energy is 4.93 eV (5.6 across c and 3.1 along c). The plasmon is given for light polarised across c, where the crystal conducts best. With the transitions between bands, the lowest plasmon lies at 6.56 eV, where that polarisation's ε₁ rises through zero and ε₂, with the free electrons' part, is 1.6. By axis, the lowest plasmons are: 6.56 eV across c and none under 8 eV (a zero at 0.98 eV is too damped) along c.", "For light polarised across c, the ε₂ of the transitions between bands is already over 1 at 0.3 eV, the lowest energy that is looked at, so no onset is given. A clear window, in which it stays under 1 just above the plasmon, is looked for only where the plasmon lies under 5 eV.", "At 633 nm, by axis, ε is −6.6 + 9.9i across c and 6.1 + 7.8i along c. Depending on the polarisation, it reflects 60% across c and 32% along c, a contrast of 28 points.", "The absorption of a small sphere of it in water has no strong, clear peak between 0.5 and 5 eV, but rises to 104 μm² per μm³ by 5 eV. The sphere's plasmon needs ε₁ near −3.5 and a small ε₂.", "From 0.99 eV to 4.18 eV, ε₁ is negative for one polarisation and positive for another, and that is the widest of several such stretches. But to count as hyperbolic it has to be larger in size than ε₂ in both, and no such range is 0.05 eV wide. Within that stretch it comes nearest at 2.96 eV, where ε is −5.0 + 6.7i across c and 6.5 + 7.6i along c."]}, "run_times": {"this_property": ["r²SCAN single point with independent-particle optics (4 atoms, 700 k-points, 175-point k-mesh for the optics, 70 bands, k·p interpolation between the k-points): 53 s on 4 vCPUs (AMD EPYC)."]}}